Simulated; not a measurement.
{"formula": "Sr3AgF7", "space_group": "Cmcm", "property": "spin–orbit splittings at the band edges", "method": {"name": "r²SCAN with spin–orbit coupling", "program": "dft", "known_error": "In our tests on 11 semiconductors with no atom heavier than tellurium, r²SCAN's split-off energies were typically 5% under the measured ones (in Carrier and Wei, arXiv:cond-mat/0403409), while its gaps are usually too narrow, and its spin splittings have had only one test against measurement (Sakano et al., arXiv:1205.3005)."}, "notes": ["The bands, and so the gap, were made self-consistent with spin–orbit coupling, with no atom moved.", "The crystal has an inversion, which with time reversal keeps every level twofold, so no band's spins are split.", "Coordinates of k are in the reciprocal axes of the conventional cell.", "The remaining notes are on the crystal's structure and ground state.", "r²SCAN puts Cu's and Ag's filled d levels too high, so such a compound's gap is typically 1 to 2 eV too narrow, and can close."], "values": {"r²SCAN_gap_without_the_coupling_eV": 2.87, "r²SCAN_gap_with_the_coupling_eV": 2.82, "valence_top_at": "zone-boundary point k = (1, 0, 0)", "conduction_bottom_at": "Γ", "valence_spin_splitting_meV": 0, "valence_spin_splitting_coefficient_α_eV_Å": 0, "conduction_spin_splitting_meV": 0, "conduction_spin_splitting_coefficient_α_eV_Å": 0}, "structure": {"cell": {"a": 11.116, "b": 8.228, "c": 8.042}, "sites": [["Ag", "4a", 0, 0, 0], ["Sr", "4b", 0, 0.5, 0], ["Sr", "8g", 0.2187, 0.2055, 0.25], ["F", "4c", 0, 0.1352, 0.25], ["F", "8g", 0.1384, 0.4767, 0.25], ["F", "16h", 0.1303, 0.2472, 0.5336]], "relaxed_in": "r²SCAN", "starting_structure": "a calculated one from the Alexandria database"}, "ground_state": {"method": "r²SCAN", "program": "dft", "energy_above_hull_meV_per_atom": 108, "magnetic_order": "none"}, "notes_on_the_results": {"notes": ["Without the coupling, neither edge is a threefold level that lies clear of the other bands, so no split-off energy is given."]}, "run_times": {"this_property": ["r²SCAN+SOC single point with band energies (22 atoms, 36 k-points, with a search for the band edges over many further k-points): 21 s on 16 vCPUs (AMD EPYC)."]}}